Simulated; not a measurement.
{"formula": "Ti2AlC", "space_group": "P6_3/mmc", "property": "the optical frequencies, with the atoms that move in each", "method": {"name": "lattice dynamics at Γ, starting from the crystal as relaxed in r²SCAN+D4", "program": "our DFT code", "run_in": "r²SCAN+D4", "as_run": ["Our DFT code calculated the vibrations at Γ from displacements in r²SCAN+D4, for the relaxed crystal."], "in_general": "The harmonic frequencies at the zone centre of the primitive cell are calculated in the ground state's own method and magnetic order, for a metal or an insulator. They leave out the longitudinal shift, anharmonicity and the rest of the zone, so they can't show that a crystal is stable. Against 15 or more crystals' measurements, r²SCAN's and HSE06's highest frequency was typically 2 or 3% off, more if soft. Our DFT code gives the force constants, or VASP the forces on displaced atoms, from which our own scripts take them. The scripts impose the crystal's symmetry and the acoustic sum rule, and find the modes."}, "notes": ["Our DFT code calculated the vibrations at Γ from displacements in r²SCAN+D4, for the relaxed crystal."], "structure": {"cell": {"a": 3.048, "c": 13.68}, "sites": [["Ti", "4f", "1/3", "2/3", 0.5836], ["Al", "2c", "1/3", "2/3", 0.25], ["C", "2a", 0, 0, 0]], "relaxed_in": "r²SCAN+D4", "starting_structure": "a calculated one from the Materials Project"}, "values": {"lowest_optical_vibration_at_Γ_in_cm⁻¹": 100, "highest_vibration_at_Γ_without_the_longitudinal_shift_in_cm⁻¹": 655}, "notes_on_the_results": {"notes": ["Optical vibrations at Γ in cm⁻¹, each with the element that has the largest share of its kinetic energy: 100 (×2, 89% Ti), 154 (×2, 94% Al), 154 (90% Ti), 183 (×2, 80% Al), 261 (79% Al), 273 (×2, 94% Ti), 273 (×2, 100% Ti), 326 (80% Al), 371 (100% Ti), 407 (79% Ti), 601 (90% C), 608 (90% C), 655 (×2, 89% C), 655 (×2, 89% C).", "Each element's frequency in cm⁻¹, if one of its atoms moved in every primitive cell, all in step, with the other atoms held, as a root mean square over sites and directions: Ti 275, Al 217 and C 605. That leaves out the forces between an atom and its own copies, the nearest 3.0 Å away, so an atom that moved alone could be far faster. The root mean square of all the frequencies at Γ, with the three acoustic ones as zero, is 375 cm⁻¹."]}, "run_times": {"this_calculation": ["Our DFT code, r²SCAN+D4 finite-difference Γ-point phonons with their ground state (8 atoms, 1,024 k-points): 31 s on 16 vCPUs (AMD EPYC)."]}}